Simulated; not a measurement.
{"formula": "Zn3Al2Te6", "space_group": "R3", "property": "infrared spectrum", "method": {"name": "r²SCAN+rVV10, from the harmonic vibrations at Γ and the Born charges, with the response to a field in r²SCAN", "program": "dft", "known_error": "In our tests of r²SCAN on 200 measured infrared and Raman lines of 41 crystals, half of the frequencies were within 1.6% and nine in ten within 7%, soft ones worst, but no intensity was compared with a measurement."}, "notes": ["By symmetry, the optical modes are 10A + 10E, seen in both Raman and infrared spectra.", "Only a few kinds of bond are examined in naming a mode's motion, so it may also stretch others.", "The lines are at their harmonic, transverse frequencies. Stability away from Γ wasn't calculated. Intensities are areas, averaged over directions and for a mole of the formula as it's written. A relative one has the largest as 100. Brackets give the direction of the field that is absorbed. Only the main shares of the kinetic energy are given.", "The values leave out spin–orbit coupling.", "The remaining notes are on the crystal's structure and ground state.", "The gap in r²SCAN+rVV10 is typically 20 to 30% too narrow, by our tests.", "With spin–orbit coupling a gap in r²SCAN+rVV10 is usually too narrow, so it needn't be nearer the real one than the gap without."], "structure": {"cell": {"a": 7.369, "c": 20.896}, "sites": [["Zn", "9b", 0.0055, 0.3155, 0], ["Al", "3a", 0, 0, 0.1639], ["Al", "3a", 0, 0, 0.4994], ["Te", "3a", 0, 0, 0.2908], ["Te", "3a", 0, 0, 0.6264], ["Te", "3a", 0, 0, 0.9464], ["Te", "9b", 0.0126, 0.3449, 0.4595]], "relaxed_in": "r²SCAN+rVV10", "starting_structure": "a calculated one, made by putting other elements into a structure from the Materials Project or the Crystallography Open Database and relaxing it with the learned potential PET-OMat"}, "values": {"infrared_active_lines": 20, "strongest_line_cm-1": 296, "its_intensity_km_per_mol": 882, "total_intensity_km_per_mol": 2268, "highest_polar_longitudinal_frequency_cm-1": 324, "lines": [{"frequency_cm-1": 44, "symmetry": "E (⊥ c)", "relative_intensity": 0, "raman_active": true, "kinetic_energy": "Te 76%, Zn 18%"}, {"frequency_cm-1": 56, "symmetry": "E (⊥ c)", "relative_intensity": 0, "raman_active": true, "kinetic_energy": "Te 64%, Zn 35%"}, {"frequency_cm-1": 62, "symmetry": "A (∥ c)", "relative_intensity": 0, "raman_active": true, "kinetic_energy": "Te 82%"}, {"frequency_cm-1": 69, "symmetry": "A (∥ c)", "relative_intensity": 0, "raman_active": true, "kinetic_energy": "Te 75%, Zn 15%"}, {"frequency_cm-1": 75, "symmetry": "E (⊥ c)", "relative_intensity": 0, "raman_active": true, "kinetic_energy": "Zn 51%, Te 48%"}, {"frequency_cm-1": 92, "symmetry": "E (⊥ c)", "relative_intensity": 0, "raman_active": true, "kinetic_energy": "Te 87%"}, {"frequency_cm-1": 100, "symmetry": "A (∥ c)", "relative_intensity": 0, "raman_active": true, "kinetic_energy": "Te 89%"}, {"frequency_cm-1": 131, "symmetry": "E (⊥ c)", "relative_intensity": 1, "raman_active": true, "kinetic_energy": "Te 96%"}, {"frequency_cm-1": 140, "symmetry": "A (∥ c)", "relative_intensity": 4, "raman_active": true, "kinetic_energy": "Te 52%, Zn 48%"}, {"frequency_cm-1": 142, "symmetry": "A (∥ c)", "relative_intensity": 0, "raman_active": true, "kinetic_energy": "Te 83%, Zn 16%"}, {"frequency_cm-1": 147, "symmetry": "A (∥ c)", "relative_intensity": 3, "raman_active": true, "kinetic_energy": "Te 79%, Zn 21%"}, {"frequency_cm-1": 153, "symmetry": "E (⊥ c)", "relative_intensity": 24, "raman_active": true, "kinetic_energy": "Te 51%, Zn 49%", "motion": "stretches Zn–Te"}, {"frequency_cm-1": 166, "symmetry": "A (∥ c)", "relative_intensity": 17, "raman_active": true, "kinetic_energy": "Zn 73%, Te 27%", "motion": "stretches Zn–Te"}, {"frequency_cm-1": 170, "symmetry": "E (⊥ c)", "relative_intensity": 11, "raman_active": true, "kinetic_energy": "Zn 56%, Te 44%", "motion": "stretches Zn–Te"}, {"frequency_cm-1": 207, "symmetry": "A (∥ c)", "relative_intensity": 10, "raman_active": true, "kinetic_energy": "Zn 81%, Te 19%", "motion": "stretches Zn–Te"}, {"frequency_cm-1": 207, "symmetry": "E (⊥ c)", "relative_intensity": 15, "raman_active": true, "kinetic_energy": "Zn 64%, Te 36%", "motion": "stretches Zn–Te"}, {"frequency_cm-1": 287, "symmetry": "A (∥ c)", "relative_intensity": 0, "raman_active": true, "kinetic_energy": "Al 88%", "motion": "stretches Al–Te"}, {"frequency_cm-1": 296, "symmetry": "E (⊥ c)", "relative_intensity": 100, "raman_active": true, "kinetic_energy": "Al 85%, Te 15%", "motion": "stretches Al–Te"}, {"frequency_cm-1": 306, "symmetry": "A (∥ c)", "relative_intensity": 58, "raman_active": true, "kinetic_energy": "Al 90%", "motion": "stretches Al–Te"}, {"frequency_cm-1": 318, "symmetry": "E (⊥ c)", "relative_intensity": 11, "raman_active": true, "kinetic_energy": "Al 91%", "motion": "stretches Al–Te"}]}, "ground_state": {"method": "r²SCAN+rVV10", "program": "dft", "energy_above_hull_meV_per_atom": 19, "magnetic_order": "none"}, "notes_on_the_results": {"notes": ["The Born charges, as means over directions and each element's atoms, are 1.95 for Zn, 2.40 for Al and −1.77 for Te. A line's dipole needn't follow from the mean Born charges, since their principal values run from −2.20 to −0.78 for Te."]}, "run_times": {"this_property": ["r²SCAN+rVV10 finite-difference Γ-point phonons with their ground state (11 atoms, 4×4×4 k-mesh): 1.8 min on 16 vCPUs (AMD EPYC).", "r²SCAN DFPT permittivity and Born charges with their ground state (11 atoms, 4×4×4 k-mesh, further k-points of its own for the field's response): 49 s on 16 vCPUs (AMD EPYC).", "Together these used 41 vCPU-minutes."]}}